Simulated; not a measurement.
{"formula": "CuAs2O4", "space_group": "P4_2/mbc", "property": "the elastic constants, and the bulk, shear and Young's moduli", "method": {"name": "small strains, starting from the crystal as relaxed in r²SCAN", "program": "our DFT code", "run_in": "r²SCAN", "as_run": ["Our DFT code strained the relaxed crystal, in r²SCAN."], "by_quantity": ["bulk modulus: r²SCAN, Hill's mean"], "in_general": "The cell is strained slightly along each independent direction, its atoms are relaxed, and the elastic constants are read from the stresses, in the ground state's own method and magnetic order. The moduli are Hill's means for a dense polycrystal at 0 K. They say how a perfect crystal gives at first, and nothing of when it yields or breaks. Our DFT code, VASP or ABINIT gives the forces and stresses, and our own scripts fit the constants to them. Outside our DFT code they also relax the atoms, and they correct VASP's stress for its cutoff."}, "notes": ["Our DFT code strained the relaxed crystal, in r²SCAN."], "caution": "Some of these results are doubtful; see the notes after them.", "structure": {"cell": {"a": 8.683, "c": 5.543}, "sites": [["Cu", "4d", 0, 0.5, 0.25], ["As", "8h", 0.1587, 0.2035, 0], ["O", "8g", 0.2047, 0.7047, 0.25], ["O", "8h", 0.1222, 0.4039, 0]], "relaxed_in": "r²SCAN", "starting_structure": "a measured one from the Crystallography Open Database"}, "values": {"bulk_modulus_in_GPa": 35, "shear_modulus_in_GPa": 17, "Young's_modulus_in_GPa": 44}, "notes_on_the_results": {"notes": ["Elastic constants in GPa (atoms relaxed under strains of about 1%, x along a and y in the plane of a and b): C₁₁ = 34.3, C₁₂ = 27.2, C₁₃ = 17.8, C₃₃ = 166, C₄₄ = 16.8, C₆₆ = 24.6.", "A polycrystal, by Hill's mean: bulk modulus 34.9 GPa, shear modulus 16.9 GPa, Young's modulus 43.7 GPa, Poisson's ratio 0.29. The crystal is so anisotropic that the mean is only a rough guide, since Reuss's and Voigt's bounds put the shear modulus between 10.7 and 23.1 GPa."]}, "run_times": {"this_calculation": ["Our DFT code, r²SCAN relaxation in a fixed cell for the elastic constants, 5 runs (28 atoms, 54 k-points, spin-polarised): from 14 s (1 step) to 2.1 min (6 steps) on 16 vCPUs (Intel Xeon), summing to 6.1 min."]}}